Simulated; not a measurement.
{"material": "amorphous SiO₂/largely crystalline HfO₂ with an oxide layer of 50% P and 50% Tc", "family": "dipole layers between amorphous silica and largely crystalline hafnia", "design": {"dopant": "P", "codopant": "Tc", "share": 50}, "added_cations_1e14_per_cm2": {"P": 3.63, "Tc": 3.63}, "method": "Learned potentials made this structure. NEP89 quenched the two films, and PET-MAD relaxed them, and then, with every mass set to 25 u, melted the middle of the stack at 5000 K, held it at 3200 K for 4.5 ps, cooled it to 1400 K in 9 ps and then to 100 K, and relaxed it. r²SCAN at 500 eV (PAW, Γ point, dipole correction) then relaxed it for up to 12 steps, towards 0.12 eV/Å. Atoms tagged 0 stayed where the potentials put them, and those tagged 2 moved as one body. The undoped stacks' and crystalline oxides' values were calculated beforehand in the DFT code, with the same PAW files. A threshold shift is the vacuum step of a blank, which is the same stack with a layer of HfO₂, less this stack's. In trials with P alone, no chain of bonds joined the silica to the hafnia in 3 of 16 cells. The shift of such a cell is that of two separate faces with the oxide between them, and not of a bonded gate stack. In trials with Tc alone, no chain of bonds joined the silica to the hafnia in 8 of 11 cells. The shift of such a cell is that of two separate faces with the oxide between them, and not of a bonded gate stack.", "check_against_measurements": "This method missed its check: for six elements, differences between mean shifts were 0.32 V off, where 0.25 was allowed and predicting no change gives 0.44. That supports a large change's direction, and not its size. The other quantities are unchecked. No measured shift was compared for P. No measured shift was compared for Tc.", "limits": "There is no silicon channel, gate metal or fixed charge, and the layer was put at the interface by hand. The potentials have no explicit long-range electrostatics. PET-MAD's energies favour large dipoles more than r²SCAN's do, so it probably exaggerates differences between layers. The slab's free faces can set its gap. The melt's height is fixed by an assumed volume for each oxide, which the added thickness mostly repeats.", "note": "This is one small glass. Its step scatters from glass to glass by 0.6 to 1.2 V, depending on the layer, so only the mean of many is a prediction. A state's shares are as the DFT code divides it among the atoms, and another division would give other shares.", "zero_of_the_shifts": "The blank only adds HfO₂ to HfO₂, which should shift nothing, yet its vacuum step lies 0.26 ± 0.05 V from that of the stack with no layer, for an unknown cause. So the zero of these shifts is unsure by about that much, and those from the blank were mostly more negative than the measured ones.", "r2SCAN": {"vacuum_step_hafnia_less_silica_eV": 0.733, "slab_gap_eV": 0.676, "highest_filled_state_shares": {"O": 0.96, "Si": 0.0, "Hf": 0.04, "P": 0.0, "Tc": 0.0}, "lowest_empty_state_shares": {"O": 0.49, "Si": 0.01, "Hf": 0.01, "P": 0.0, "Tc": 0.49}, "threshold_shift_V": -1.76, "largest_force_left_eV_per_angstrom": 0.252, "dopants": {"P": {"effective_coordination_number": 3.95, "oxygen_bond_angstrom": 1.534, "share_of_its_oxygens_on_Si": 0.0, "share_of_its_oxygens_on_Hf": 0.93}, "Tc": {"effective_coordination_number": 3.97, "oxygen_bond_angstrom": 1.726, "share_of_its_oxygens_on_Si": 0.06, "share_of_its_oxygens_on_Hf": 0.5}}, "Si_O_Si_bridges": 47, "oxygens_on_one_Si": 2, "O_O_bonds": 0}, "structure_from_the_learned_potentials": {"cell_angstrom": [10.5, 10.5, 31.0], "elements": "O Si O Si O O O O O O Si O Si O O O O Si O Si O O O Si O O Si O O O O Si Si Si O O Si O Si O O O O O O O Si Si Si O Si O Si Si O Si O O O O Si O Si Si O O O O O O Si O O Hf O O O O O O O Hf O O Hf O O Hf Hf Hf Hf O O O O O Hf O O O O O Hf O Hf Hf Hf O Hf O Hf Hf O O O Hf O Hf Hf O O O O Hf O O O O O O Hf O O Hf O O Hf O O Hf Hf O O O P O O Tc Tc O Tc O O Tc O O O P O O O O O O P O O O O O O O O O O P", "tags": "10001100010110110101101110011001111100011100111000100111100001000000010011211212221112221112221121211221212112211211211221221222211222112112221111111111111111111111111111111111", "positions_angstrom": [[1.21, 3.237, 10.037], [8.499, 0.38, 6.25], [6.005, 5.307, 7.842], [9.253, 5.872, 6.785], [4.885, 3.05, 13.584], [6.995, 4.13, 9.811], [2.183, 1.842, 8.031], [8.112, 10.235, 7.693], [0.698, 2.908, 6.11], [6.299, 8.884, 9.048], [9.8, 2.844, 6.958], [5.496, 5.175, 11.643], [0.975, 1.833, 9.193], [5.594, 0.103, 7.224], [2.97, 3.927, 11.868], [9.046, 0.889, 11.133], [1.512, 9.627, 7.699], [6.368, 8.324, 10.55], [10.091, 1.973, 8.294], [9.171, 6.938, 9.638], [4.431, 3.831, 9.649], [7.318, 10.379, 5.238], [6.764, 0.857, 9.695], [4.043, 4.705, 10.956], [7.195, 9.405, 11.426], [7.854, 5.862, 5.953], [1.434, 7.113, 5.936], [0.344, 9.603, 12.238], [2.935, 8.54, 9.601], [1.994, 0.681, 5.67], [9.397, 4.352, 7.324], [0.447, 8.134, 11.699], [0.041, 0.712, 11.939], [1.443, 3.329, 11.639], [10.133, 6.918, 12.47], [4.917, 7.994, 11.212], [5.011, 2.874, 6.035], [5.503, 6.865, 5.735], [4.252, 7.87, 5.743], [7.398, 6.879, 10.405], [2.05, 7.731, 11.807], [0.828, 0.673, 10.284], [9.069, 6.907, 8.049], [4.816, 9.271, 5.027], [10.114, 8.102, 10.219], [3.392, 6.065, 10.396], [7.007, 5.186, 11.049], [2.5, 8.381, 8.091], [2.096, 2.129, 6.426], [8.59, 2.023, 6.228], [3.34, 7.609, 10.833], [5.71, 4.23, 5.454], [5.738, 3.947, 8.718], [9.754, 5.44, 11.898], [9.667, 5.546, 10.248], [7.524, 0.507, 11.119], [0.374, 4.392, 12.296], [1.685, 7.072, 7.555], [0.053, 6.23, 5.817], [9.991, 10.393, 5.944], [1.025, 9.971, 6.169], [7.089, 1.768, 18.452], [6.66, 10.376, 8.406], [6.28, 5.552, 6.241], [3.852, 8.416, 7.21], [5.303, 1.534, 5.153], [3.381, 3.003, 6.001], [5.571, 2.79, 7.58], [1.128, 8.597, 5.341], [1.149, 1.936, 12.357], [5.718, 0.02, 5.6], [2.946, 6.941, 5.25], [7.91, 4.996, 17.047], [9.712, 1.445, 15.314], [6.447, 9.14, 24.153], [0.154, 5.17, 17.839], [1.28, 10.414, 22.449], [6.445, 3.893, 24.155], [6.098, 7.103, 17.163], [8.198, 3.567, 25.966], [8.197, 8.818, 25.966], [4.695, 5.007, 24.448], [2.365, 10.306, 17.909], [4.604, 5.154, 22.238], [0.657, 0.643, 18.508], [9.946, 9.141, 24.15], [1.204, 1.125, 25.913], [8.196, 10.256, 24.44], [9.978, 0.41, 21.662], [4.359, 3.996, 20.493], [6.454, 9.302, 21.558], [9.949, 1.166, 23.959], [4.698, 1.125, 25.912], [2.943, 3.894, 24.155], [5.059, 7.664, 21.66], [3.467, 2.606, 21.429], [4.698, 10.255, 24.441], [1.208, 5.903, 22.304], [1.194, 3.565, 25.973], [9.028, 3.13, 18.896], [3.863, 3.308, 18.615], [6.446, 6.417, 23.963], [2.946, 7.671, 25.545], [6.429, 3.444, 20.555], [2.946, 2.418, 25.54], [2.994, 0.715, 21.656], [9.947, 2.42, 25.541], [4.065, 8.579, 18.467], [4.639, 6.69, 18.64], [1.192, 8.818, 25.967], [1.196, 5.006, 24.448], [9.689, 6.556, 21.832], [2.692, 3.586, 16.293], [2.949, 1.171, 23.953], [9.741, 0.285, 17.056], [8.363, 9.556, 18.291], [4.692, 3.565, 25.969], [6.346, 1.228, 16.586], [3.034, 6.724, 21.842], [9.949, 3.89, 24.154], [8.189, 1.128, 25.91], [0.436, 6.769, 20.038], [1.202, 6.378, 25.917], [1.195, 10.257, 24.44], [7.785, 7.626, 21.78], [2.951, 6.421, 23.961], [2.945, 9.145, 24.158], [9.946, 6.417, 23.963], [8.198, 6.377, 25.918], [2.199, 8.354, 20.761], [6.505, 6.11, 21.753], [6.444, 1.168, 23.954], [4.698, 8.815, 25.966], [6.447, 7.669, 25.545], [3.326, 5.783, 20.035], [8.24, 5.18, 22.381], [9.947, 7.673, 25.542], [6.952, 9.131, 19.645], [4.678, 10.259, 22.321], [6.444, 2.42, 25.538], [8.198, 5.007, 24.446], [4.696, 6.374, 25.922], [1.107, 1.04, 20.394], [10.239, 8.672, 21.314], [4.024, 3.794, 17.174], [6.733, 1.39, 12.257], [5.907, 5.766, 19.806], [7.702, 6.613, 16.668], [5.204, 1.452, 13.239], [8.82, 7.635, 17.583], [7.538, 2.118, 20.149], [0.404, 9.03, 18.946], [5.143, 3.064, 16.49], [9.998, 4.541, 19.25], [3.85, 0.143, 19.876], [9.157, 0.416, 19.68], [1.145, 2.559, 17.934], [0.757, 8.239, 20.192], [3.946, 0.808, 12.344], [7.187, 9.968, 16.837], [8.811, 2.267, 21.352], [7.904, 6.794, 15.012], [1.471, 1.34, 15.779], [5.36, 0.596, 14.733], [1.372, 2.71, 16.42], [8.193, 10.183, 22.328], [8.834, 5.613, 20.047], [4.729, 0.353, 17.553], [7.834, 1.951, 15.517], [0.692, 4.059, 20.334], [0.144, 3.326, 15.729], [4.152, 5.324, 17.215], [8.169, 5.02, 12.164], [9.798, 0.881, 13.502], [6.584, 0.887, 20.833], [3.774, 10.114, 18.45]]}, "structure_after_r2SCAN": {"cell_angstrom": [10.5, 10.5, 31.0], "elements": "O Si O Si O O O O O O Si O Si O O O O Si O Si O O O Si O O Si O O O O Si Si Si O O Si O Si O O O O O O O Si Si Si O Si O Si Si O Si O O O O Si O Si Si O O O O O O Si O O Hf O O O O O O O Hf O O Hf O O Hf Hf Hf Hf O O O O O Hf O O O O O Hf O Hf Hf Hf O Hf O Hf Hf O O O Hf O Hf Hf O O O O Hf O O O O O O Hf O O Hf O O Hf O O Hf Hf O O O P O O Tc Tc O Tc O O Tc O O O P O O O O O O P O O O O O O O O O O P", "tags": "10001100010110110101101110011001111100011100111000100111100001000000010011211212221112221112221121211221212112211211211221221222211222112112221111111111111111111111111111111111", "positions_angstrom": [[1.196, 3.234, 10.023], [8.499, 0.38, 6.25], [6.005, 5.307, 7.842], [9.253, 5.872, 6.785], [4.889, 3.026, 13.469], [6.992, 4.124, 9.807], [2.183, 1.842, 8.031], [8.112, 10.235, 7.693], [0.698, 2.908, 6.11], [6.305, 8.878, 9.033], [9.8, 2.844, 6.958], [5.478, 5.162, 11.626], [0.981, 1.831, 9.183], [5.594, 0.103, 7.224], [2.938, 3.957, 11.843], [9.096, 0.816, 11.006], [1.512, 9.627, 7.699], [6.366, 8.317, 10.537], [10.091, 1.973, 8.294], [9.162, 6.918, 9.641], [4.427, 3.812, 9.637], [7.318, 10.379, 5.238], [6.759, 0.855, 9.689], [4.028, 4.702, 10.93], [7.2, 9.395, 11.405], [7.854, 5.862, 5.953], [1.434, 7.113, 5.936], [0.422, 9.571, 12.19], [2.926, 8.541, 9.6], [1.994, 0.681, 5.67], [9.397, 4.352, 7.324], [0.463, 8.091, 11.689], [0.072, 0.667, 11.874], [1.429, 3.312, 11.629], [10.135, 6.887, 12.456], [4.918, 7.983, 11.188], [5.011, 2.874, 6.035], [5.503, 6.865, 5.735], [4.252, 7.87, 5.743], [7.391, 6.869, 10.39], [2.055, 7.649, 11.781], [0.88, 0.643, 10.24], [9.069, 6.907, 8.049], [4.816, 9.271, 5.027], [10.116, 8.071, 10.214], [3.426, 6.062, 10.316], [6.99, 5.177, 11.05], [2.5, 8.381, 8.091], [2.096, 2.129, 6.426], [8.59, 2.023, 6.228], [3.346, 7.587, 10.81], [5.71, 4.23, 5.454], [5.738, 3.947, 8.718], [9.733, 5.413, 11.898], [9.646, 5.522, 10.244], [7.567, 0.482, 11.085], [0.335, 4.346, 12.281], [1.685, 7.072, 7.555], [0.053, 6.23, 5.817], [9.991, 10.393, 5.944], [1.025, 9.971, 6.169], [7.213, 1.122, 18.24], [6.66, 10.376, 8.406], [6.28, 5.552, 6.241], [3.852, 8.416, 7.21], [5.303, 1.534, 5.153], [3.381, 3.003, 6.001], [5.571, 2.79, 7.58], [1.128, 8.597, 5.341], [1.176, 1.897, 12.308], [5.718, 0.02, 5.6], [2.946, 6.941, 5.25], [7.978, 5.147, 16.502], [9.612, 1.362, 15.201], [6.482, 8.892, 23.959], [0.029, 5.019, 17.608], [1.331, 10.168, 22.25], [6.479, 3.645, 23.96], [6.021, 7.021, 16.999], [8.232, 3.319, 25.771], [8.232, 8.57, 25.772], [4.73, 4.759, 24.254], [2.349, 10.231, 17.68], [4.653, 4.914, 22.036], [0.642, 0.468, 18.399], [9.98, 8.893, 23.956], [1.238, 0.876, 25.719], [8.23, 10.008, 24.246], [10.022, 0.196, 21.527], [4.386, 3.79, 20.276], [6.468, 9.089, 21.397], [9.984, 0.918, 23.765], [4.732, 0.876, 25.718], [2.978, 3.646, 23.961], [5.08, 7.445, 21.431], [3.523, 2.408, 21.238], [4.732, 10.006, 24.247], [1.233, 5.663, 22.098], [1.229, 3.316, 25.779], [8.809, 3.004, 18.637], [3.792, 3.102, 18.424], [6.481, 6.169, 23.769], [2.98, 7.422, 25.35], [6.424, 3.135, 20.126], [2.98, 2.17, 25.346], [3.026, 0.528, 21.493], [9.981, 2.172, 25.347], [3.934, 8.38, 18.257], [4.617, 6.52, 18.505], [1.226, 8.57, 25.773], [1.231, 4.757, 24.253], [9.697, 6.338, 21.648], [2.644, 3.447, 16.116], [2.983, 0.923, 23.759], [9.694, 0.199, 16.91], [8.166, 9.615, 18.05], [4.726, 3.317, 25.774], [6.275, 1.046, 16.41], [3.044, 6.478, 21.672], [9.984, 3.642, 23.96], [8.224, 0.88, 25.716], [0.38, 6.579, 19.835], [1.237, 6.129, 25.723], [1.229, 10.009, 24.246], [7.806, 7.428, 21.621], [2.985, 6.172, 23.766], [2.979, 8.897, 23.964], [9.98, 6.168, 23.769], [8.232, 6.128, 25.724], [2.21, 8.077, 20.625], [6.527, 5.912, 21.563], [6.479, 0.919, 23.76], [4.732, 8.566, 25.772], [6.482, 7.42, 25.351], [3.318, 5.554, 19.844], [8.272, 4.95, 22.151], [9.981, 7.425, 25.348], [6.887, 8.947, 19.452], [4.704, 10.041, 22.126], [6.479, 2.171, 25.344], [8.233, 4.758, 24.251], [4.731, 6.126, 25.728], [1.117, 0.921, 20.253], [10.26, 8.464, 21.161], [3.97, 3.626, 17.004], [6.828, 1.394, 12.239], [5.886, 5.532, 19.618], [7.623, 6.773, 16.351], [5.225, 1.44, 13.096], [8.755, 7.691, 17.339], [7.604, 1.842, 19.938], [0.519, 8.876, 18.823], [5.087, 2.884, 16.315], [9.81, 4.419, 18.999], [3.812, -0.077, 19.694], [9.196, 0.257, 19.545], [1.095, 2.374, 17.735], [0.772, 8.027, 20.042], [4.073, 0.856, 12.028], [7.102, 9.761, 16.427], [8.806, 2.058, 21.184], [7.71, 7.164, 14.721], [1.451, 1.226, 15.516], [5.216, 0.48, 14.522], [1.33, 2.546, 16.228], [8.226, 9.978, 22.136], [8.69, 5.536, 19.766], [4.719, 0.13, 17.379], [7.727, 1.851, 15.325], [0.428, 3.902, 20.147], [0.093, 3.198, 15.574], [4.144, 5.15, 17.07], [8.146, 5.013, 12.163], [9.756, 0.839, 13.367], [6.659, 0.647, 20.687], [3.721, 9.92, 18.261]]}, "run_times": ["melt and quench of 2 cells with the learned potential PET-MAD, 64 runs (176 atoms): 3,109 to 8,227 s each on 4 vCPUs (AMD EPYC, Intel Xeon).", "r²SCAN relaxation, 126 runs (176 atoms): 161 to 2,006 s each on 16 vCPUs (AMD EPYC, Intel Xeon).", "HSE06 single point, 3 runs (176 atoms): 823 to 1,023 s each on 16 vCPUs (AMD EPYC)."]}